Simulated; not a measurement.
{"formula": "La3Ni3Si7", "space_group": "Amm2", "property": "electric field gradients and quadrupole couplings", "method": {"name": "r²SCAN", "program": "our DFT code", "known_error": "In our tests on 74 crystals, 83 quadrupole couplings of various elements lay typically 10% from the measured ones, and within 25% four times in five, though small ones can be far off."}, "notes": ["The gradients are for atoms at rest. Vzz is the tensor's principal value of largest size. A coupling is the size of eQVzz/h, for the isotope's tabulated quadrupole moment Q (Stone, IAEA, INDC(NDS)-0833, 2021). A site's number counts its element's sites in the structure's order."], "caution": "Some of these results are doubtful; see the notes after them.", "values": {"sites": {"La1": {"Vzz_1e21_V_per_m2": -3.64, "asymmetry": 0.9, "Vzz_axis": "along b", "isotope": "139La", "quadrupole_coupling_size_MHz": 18.1, "highest_NQR_line_MHz": 3.55}, "La2": {"Vzz_1e21_V_per_m2": 4.2, "asymmetry": 0.83, "Vzz_axis": "along c", "isotope": "139La", "quadrupole_coupling_size_MHz": 20.9, "highest_NQR_line_MHz": 4.15}, "La3": {"Vzz_1e21_V_per_m2": 3.98, "asymmetry": 0.33, "Vzz_axis": "along c (towards a neighbouring Ni)", "isotope": "139La", "quadrupole_coupling_size_MHz": 19.8, "highest_NQR_line_MHz": 4.2}, "Ni1": {"Vzz_1e21_V_per_m2": 1.08, "asymmetry": 0.72, "isotope": "61Ni", "quadrupole_coupling_size_MHz": 4.23, "highest_NQR_line_MHz": 2.29}, "Ni2": {"Vzz_1e21_V_per_m2": 1.4, "asymmetry": 0.52, "isotope": "61Ni", "quadrupole_coupling_size_MHz": 5.47, "highest_NQR_line_MHz": 2.86}, "Ni3": {"Vzz_1e21_V_per_m2": null}, "Si1": {"Vzz_1e21_V_per_m2": -1.6, "asymmetry": 0.05}, "Si2": {"Vzz_1e21_V_per_m2": -3.73, "asymmetry": 0.33}, "Si3": {"Vzz_1e21_V_per_m2": 4.33, "asymmetry": 0.49}, "Si4": {"Vzz_1e21_V_per_m2": -3.59, "asymmetry": 0.3}, "Si5": {"Vzz_1e21_V_per_m2": 5.18, "asymmetry": 0.2}, "Si6": {"Vzz_1e21_V_per_m2": 3.26, "asymmetry": 0.37}, "Si7": {"Vzz_1e21_V_per_m2": 3.02, "asymmetry": 0.67}}}, "structure": {"cell": {"a": 4.221, "b": 4.129, "c": 26.175}, "sites": [["La", "2a", 0, 0, 0], ["La", "2a", 0, 0, 0.3672], ["La", "2b", 0.5, 0, 0.682], ["Ni", "2a", 0, 0, 0.1321], ["Ni", "2b", 0.5, 0, 0.548], ["Ni", "2b", 0.5, 0, 0.8135], ["Si", "2a", 0, 0, 0.2192], ["Si", "2a", 0, 0, 0.5899], ["Si", "2a", 0, 0, 0.7753], ["Si", "2b", 0.5, 0, 0.0902], ["Si", "2b", 0.5, 0, 0.2748], ["Si", "2b", 0.5, 0, 0.4581], ["Si", "2b", 0.5, 0, 0.9059]], "relaxed_in": "r²SCAN", "starting_structure": "a calculated one from the Materials Project"}, "ground_state": {"method": "r²SCAN", "program": "our DFT code", "energy_above_hull_meV_per_atom": 0, "magnetic_order": "none"}, "notes_on_the_results": {"notes": ["In 10²¹ V/m², Vzz comes out as −0.44 (asymmetry 0.65) at Ni3. That isn't given as a value, since it changes much with the k-points.", "The gradient at Ni1 and Ni2 is less sure than the known error says. In our repeats of gradients over 0.3 × 10²¹ V/m² that passed our other checks, our DFT code's and VASP's sizes differed by over a quarter at 17 of 48 sites of Ni and 12 of 44 of Ir, against 4% of all others.", "At Ni1, Ni2, Si1, Si2, Si3, Si4, Si5, Si6 and Si7, a coarser mesh of k-points may change the gradient by up to a quarter, or by 0.04 × 10²¹ V/m² where it is small.", "Where the asymmetry is near 1, Vzz's sign and axis say little."]}, "run_times": {"this_property": ["Our DFT code, r²SCAN single point with electric field gradients, 2 runs (13 atoms): 21 s (480 k-points) and 33 s (880 k-points) on 16 vCPUs (AMD EPYC)."]}}